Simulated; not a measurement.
{"formula": "Fe3O4", "space_group": "Fd-3m", "property": "the optical frequencies, with the atoms that move in each", "method": {"name": "lattice dynamics at Γ, starting from the crystal as relaxed in PBEsol", "program": "our DFT code", "run_in": "PBEsol", "as_run": ["Our DFT code calculated the vibrations at Γ by perturbation theory in PBEsol, for the relaxed crystal, in its magnetic order."], "in_general": "The harmonic frequencies at the zone centre of the primitive cell are calculated in the ground state's own method and magnetic order, for a metal or an insulator. They leave out the longitudinal shift, anharmonicity and the rest of the zone, so they can't show that a crystal is stable. Against 15 or more crystals' measurements, r²SCAN's and HSE06's highest frequency was typically 2 or 3% off, more if soft. Our DFT code gives the force constants, or VASP the forces on displaced atoms, from which our own scripts take them. The scripts impose the crystal's symmetry and the acoustic sum rule, and find the modes.", "caveats": ["The ground state's runs didn't search the filling of the open d or f shell, so a state of lower energy, perhaps with a gap, may have been missed."]}, "notes": ["Our DFT code calculated the vibrations at Γ by perturbation theory in PBEsol, for the relaxed crystal, in its magnetic order."], "values": {"lowest_optical_vibration_at_Γ_in_cm⁻¹": 140, "highest_vibration_at_Γ_without_the_longitudinal_shift_in_cm⁻¹": 624}, "structure": {"origin_choice": 2, "cell": {"a": 8.258}, "sites": [["Fe", "8a", 0.125, 0.125, 0.125], ["Fe", "16d", 0.5, 0.5, 0.5], ["O", "32e", 0.2545, 0.2545, 0.2545]], "relaxed_in": "PBEsol", "starting_structure": "a measured one from the Crystallography Open Database"}, "notes_on_the_results": {"notes": ["Optical vibrations at Γ in cm⁻¹, each with the element that has the largest share of its kinetic energy: 140 (×3, 90% Fe), 161 (×3, 87% Fe), 179 (×2, 98% Fe), 201 (×3, 79% Fe), 276 (×3, 100% O), 276 (×2, 100% O), 288 (96% Fe), 329 (×3, 73% O), 332 (×3, 100% Fe), 357 (×3, 90% O), 406 (×3, 92% O), 427 (×2, 98% O), 557 (×3, 87% O), 572 (×3, 86% O), 612 (100% O), 624 (96% O).", "Each element's frequency in cm⁻¹, if one of its atoms moved in every primitive cell, all in step, with the other atoms held, as a root mean square over sites and directions: Fe 251 and O 420. The root mean square of all the frequencies at Γ, with the three acoustic ones as zero, is 357 cm⁻¹."]}, "run_times": {"this_calculation": ["Our DFT code, PBEsol DFPT Γ-point phonons with their ground state (14 atoms, 9×9×9 k-mesh, spin-polarised): 3.2 min on 16 vCPUs (AMD EPYC)."]}}